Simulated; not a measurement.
{"formula": "LaCo2Si2", "space_group": "I4/mmm", "property": "surface energy and work function", "of": {"face": "(0 0 1)", "termination": "half a plane of La, with Si at 1.43 Å beneath it as cut"}, "method": {"name": "r²SCAN on a slab", "program": "dft", "known_error": "In our r²SCAN tests on four faces of Fe and Ni, work functions were 0.25 to 1.0 eV too low, and Fe's mean surface energy matched measurement; other magnets' are untested."}, "notes": ["Those differ slightly, which adds to the error of any difference between the runs, and can by itself fail a check.", "The slab was started in the crystal's magnetic order, and no other was tried at the face.", "The surface stress is rough: in our test on one face of a metal, it went from 0.8 to 1.9 N/m with the mesh and the thickness.", "The moments are sizes, for each element's outermost atoms, however deep those lie. Each is within a sphere whose radius is about 0.4 of its atom's shortest bond, so a change in that bond at the face changes the value by that alone.", "The cut leaves half of one plane on each side, and a face that ends in a whole plane can have very different values.", "The slab is bare and stoichiometric. A learned potential (PET-OMat) chose its cut and starting positions, from which r²SCAN relaxed it. A reconstruction may have been missed, and no other thickness was tried.", "The remaining notes are on the crystal's structure and ground state.", "r²SCAN can give a metal moments that are too large, or that the real one lacks, and can choose the wrong order."], "caution": "The crystal's structure or ground state is in some doubt; see the notes after the results.", "structure": {"cell": {"a": 4.017, "c": 10.055}, "sites": [["La", "2a", 0, 0, 0], ["Co", "4d", 0, 0.5, 0.25], ["Si", "4e", 0, 0, 0.3578]], "relaxed_in": "r²SCAN", "starting_structure": "a calculated one from the Materials Project", "slab": {"atoms": 30, "thickness_A": 15.1, "surface_cell": {"a": 5.75, "b": 5.61, "gamma": 90.0}}}, "values": {"surface_energy_J_per_m2": 1.53, "work_function_eV": 1.76, "tensile_surface_stress_averaged_over_directions_N_per_m": 1.2, "outer_atoms_move_out_from_slab_middle_A": {"La": -0.29}, "moment_within_spheres_of_topmost_atoms_μB": {"Co": 0.88}, "their_moment_within_spheres_in_the_crystal_μB": {"Co": 0.77}}, "ground_state": {"method": "r²SCAN", "program": "dft", "energy_above_hull_meV_per_atom": 0, "magnetic_order": "antiferromagnetic"}, "notes_on_the_results": {"notes": ["The cut breaks 24.8 La–Co (3.22 Å), 24.8 La–Si (3.15 to 3.21 Å) and 12.4 La–La (4.02 Å) bonds per nm², for the two new faces together.", "Another cut of this face gives 1.42 J/m², as the mean of its two sides.", "The remaining notes are on the crystal's structure and ground state.", "In its magnetic order, a distortion strains the crystal by up to 1.3%, which is averaged out in the structure that is given."]}, "run_times": {"this_property": ["The learned potential PET-OMat, first guess at the structure, which DFT may not use (10 atoms): 7 s on 4 vCPUs (AMD EPYC).", "The learned potential PET-OMat, screening and relaxations of candidate slabs, 3 runs (at most 96 atoms): from 40 s (1 face) to 2.2 min (12 faces) on 16 vCPUs (Intel Xeon), summing to 3.6 min.", "r²SCAN relaxation in a fixed cell, 4 runs (spin-polarised, cell with vacuum): from 49 s (30 atoms, 49 k-points, 5 steps) to 2.0 min (30 atoms, 35 k-points, 8 steps) on 16 vCPUs (AMD EPYC), summing to 6.0 min.", "r²SCAN single point, 7 runs (spin-polarised): from 31 s (10 atoms, 1,300 k-points) to 3.1 min (50 atoms, 49 k-points, cell with vacuum) on 16 vCPUs (AMD EPYC), summing to 10 min.", "r²SCAN relaxation in a fixed cell (30 atoms, 35 k-points, spin-polarised, cell with vacuum, 8 steps): 19 min on 16 vCPUs (AMD EPYC).", "Together these used 10 vCPU-hours.", "These runs were for 4 cuts of its faces together."]}}